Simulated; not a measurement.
{"material": "amorphous Ge₃₂Si₂₆Ti₂₂Ta₂₀ oxide", "family": "optical oxide films and glasses", "design": {"base": "Ge", "second": "Ti", "second_percent": 22, "third": "Ta", "third_percent": 20, "fourth": "Si", "fourth_percent": 26}, "nominal_atomic_percent": {"Ge": 10.32, "O": 67.74, "Si": 8.39, "Ta": 6.45, "Ti": 7.1}, "method": "One cell of this glass, which learned potentials quenched from the melt and DFT then relaxed. One cell's values scatter about the glass's. Springs kept the hot anions from pairing. So fast a quench leaves more disorder than a real glass has, and the composition may really crystallise or unmix. VASP then calculated the cells in r²SCAN+rVV10 at one k-point, without spin. A cell counts as relaxed if no force is over 0.15 eV/Å. A learned potential proposes how the ions follow a strain or a field, and directions in which it slides are pinned. That can leave one cell's modulus a fifth too high. The moduli are Voigt's averages, an upper bound. Neighbours are counted within 1.32 times the cation's usual distance to its three nearest anions, and their means are over the cations. The mean bond length averages each kind of bond's median. The formation energy is from the elements' crystals and molecules, whose runs had their own cutoff and k-meshes, with no correction. The electrons' responses are plain r²SCAN's. The spectrum is of independent electrons on a finer mesh, with the empty bands raised by HSE06's shift. Tauc's line is fitted where α is 30,000 to 200,000 per cm, and no gap is given where it ends well below the cells' lowest transitions. The index is at 633 nm, from ε∞ in a finite field, with that spectrum's dispersion.", "check_against_measurements": {"summary": "Against measurements on dense films and bulk glasses of oxides and oxynitrides, this method's mean error, and its root-mean-square error in a change, were: density 1% low and 5% (45 cases); Young's modulus 18% low and 21% (29 cases); index 1% high and 3% (34 cases); dielectric constant κ 3% low and 37% (76 cases); Tauc gap 13% low and 23% (31 cases, and 1 with no value). Over amorphous materials of all sorts, they were 1% high and 2% for 50 bond lengths, and 1% high and 13% for 53 coordination numbers. No formation energy or thermal conductivity was compared.", "properties": {"density": {"bar": "met", "least_change_taken_as_resolved": "12%"}, "Young's modulus": {"bar": "missed, with an error in a change of 21% (23% among films), against a bar of 11% and 64% for predicting no change", "least_change_taken_as_resolved": "26%"}, "refractive index": {"bar": "missed, with an error in a change of 4.1% among films, against a bar of 3.5% and 19% for predicting no change", "least_change_taken_as_resolved": "7%"}, "dielectric constant κ": {"bar": "missed, with an error in a change of 37% (45% among films), against a bar of 15% and 90% for predicting no change", "least_change_taken_as_resolved": "57%"}, "Tauc gap": {"bar": "missed, with an error in a change of 23%, against a bar of 9% and 39% for predicting no change", "least_change_taken_as_resolved": "26%"}, "mean bond length": {"bar": "missed, with an error in a change of 2.7% among films, against a bar of 2% and 22% for predicting no change", "least_change_taken_as_resolved": "4%"}, "mean coordination number": {"bar": "missed, with an error in a change of 13% (15% among films), against a bar of 10% and 69% for predicting no change", "least_change_taken_as_resolved": "17%"}}}, "atoms_in_the_cell": {"Ge": 10, "O": 70, "Si": 8, "Ta": 8, "Ti": 7}, "density_g_per_cm3": 4.304, "youngs_modulus_gpa": 60.542, "mean_coordination": 4.394, "mean_bond_length_angstrom": 1.791, "formation_energy_ev_per_atom": -2.663, "bulk_modulus_gpa": 36.487, "shear_modulus_gpa": 24.742, "failures": [], "structure_from_the_learned_potential": {"cubic_cell_side_angstrom": 11.434, "positions_angstrom": {"Ge": [[9.203, 10.327, 1.801], [4.034, 10.548, 2.147], [8.985, 11.219, 8.913], [0.337, 7.47, 2.163], [7.335, 8.319, 11.397], [0.425, 9.383, 11.4], [2.855, 2.08, 1.432], [2.695, 7.517, 6.66], [7.704, 0.88, 0.161], [3.098, 10.066, 4.902]], "O": [[7.762, 0.39, 4.582], [8.785, 11.271, 10.648], [8.569, 5.456, 5.985], [11.275, 8.549, 9.999], [10.568, 1.657, 3.006], [1.899, 4.684, 6.237], [1.4, 10.561, 4.807], [3.361, 9.383, 3.277], [3.177, 3.47, 8.219], [5.623, 11.012, 2.704], [1.304, 8.232, 0.934], [6.33, 9.393, 10.462], [9.078, 2.904, 5.08], [3.832, 6.772, 7.767], [6.563, 6.958, 0.74], [10.598, 3.342, 7.406], [8.22, 4.35, 8.645], [11.097, 6.105, 5.111], [5.722, 4.597, 3.447], [2.217, 7.082, 5.078], [6.25, 9.809, 5.338], [11.412, 8.565, 3.459], [6.538, 2.395, 9.347], [9.4, 9.583, 8.418], [3.311, 9.151, 6.382], [10.713, 10.164, 0.988], [8.129, 9.02, 1.354], [2.325, 5.395, 10.156], [10.449, 0.143, 5.627], [1.215, 2.613, 1.617], [9.729, 10.528, 3.472], [8.023, 2.555, 0.048], [7.313, 8.12, 7.639], [1.046, 6.029, 2.684], [7.311, 11.405, 8.385], [10.366, 0.745, 8.494], [4.102, 0.011, 5.008], [10.481, 3.981, 1.853], [3.155, 4.931, 3.689], [1.438, 2.145, 6.707], [5.926, 4.714, 10.796], [6.454, 3.898, 5.966], [4.424, 5.5, 1.384], [8.316, 0.392, 1.729], [8.13, 2.021, 7.287], [5.76, 1.919, 4.397], [10.971, 8.726, 6.206], [2.89, 0.429, 1.936], [8.386, 7.734, 10.124], [4.089, 2.972, 2.235], [9.821, 7.204, 7.906], [2.744, 8.756, 9.625], [10.229, 6.957, 1.415], [4.3, 9.885, 0.567], [5.585, 1.561, 7.01], [3.126, 2.499, 11.178], [8.522, 5.036, 11.431], [1.848, 1.048, 8.979], [8.222, 5.423, 3.154], [6.03, 0.416, 11.4], [0.612, 3.661, 3.985], [4.286, 10.99, 9.61], [1.459, 10.724, 10.968], [4.541, 6.911, 10.555], [1.332, 7.363, 7.833], [1.082, 10.1, 8.049], [3.86, 3.066, 5.759], [6.181, 6.806, 5.089], [0.55, 3.187, 9.554], [8.67, 8.065, 5.101]], "Si": [[4.3, 4.514, 2.666], [0.04, 2.95, 2.67], [8.616, 8.115, 8.577], [5.248, 10.538, 10.845], [5.358, 6.0, 0.159], [2.572, 3.297, 6.685], [5.397, 2.62, 5.774], [6.806, 1.49, 8.056]], "Ta": [[9.397, 1.174, 4.467], [11.119, 9.907, 4.757], [8.89, 3.714, 6.973], [7.001, 5.233, 4.647], [9.283, 5.351, 1.59], [2.317, 3.574, 9.857], [2.391, 10.713, 9.353], [1.461, 5.36, 4.473]], "Ti": [[0.302, 1.918, 8.154], [5.894, 0.07, 4.408], [7.4, 3.817, 10.235], [7.002, 8.342, 5.829], [9.861, 6.967, 5.972], [0.056, 8.629, 8.179], [3.129, 7.024, 9.456]]}}, "structure_relaxed_by_dft": {"cubic_cell_side_angstrom": 11.413, "positions_angstrom": {"Ge": [[9.19, 10.352, 1.787], [4.019, 10.474, 2.153], [8.941, 11.208, 8.936], [0.366, 7.51, 2.173], [7.33, 8.311, 11.389], [0.438, 9.431, 11.382], [2.871, 2.029, 1.418], [2.672, 7.484, 6.679], [7.619, 0.946, 0.219], [3.095, 10.027, 4.934]], "O": [[7.735, 0.31, 4.697], [8.723, 11.336, 10.671], [8.587, 5.45, 5.96], [11.228, 8.572, 10.01], [10.53, 1.678, 2.972], [1.908, 4.68, 6.218], [1.407, 10.564, 4.852], [3.334, 9.331, 3.308], [3.204, 3.454, 8.179], [5.609, 10.941, 2.718], [1.331, 8.303, 0.958], [6.349, 9.404, 10.453], [8.963, 2.911, 5.004], [3.798, 6.731, 7.803], [6.549, 6.957, 0.764], [10.578, 3.301, 7.307], [8.226, 4.33, 8.623], [11.11, 6.145, 5.072], [5.743, 4.519, 3.436], [2.273, 7.065, 5.065], [6.171, 9.701, 5.304], [11.411, 8.584, 3.483], [6.579, 2.356, 9.373], [9.362, 9.564, 8.438], [3.274, 9.134, 6.438], [10.713, 10.252, 0.982], [8.141, 9.016, 1.36], [2.329, 5.322, 10.133], [10.441, 0.232, 5.6], [1.248, 2.609, 1.623], [9.703, 10.536, 3.471], [7.918, 2.636, 0.167], [7.296, 8.069, 7.603], [1.108, 6.069, 2.662], [7.272, 11.35, 8.37], [10.34, 0.738, 8.516], [4.105, 11.409, 5.054], [10.508, 4.003, 1.782], [3.153, 4.857, 3.66], [1.457, 2.13, 6.658], [5.905, 4.77, 10.705], [6.486, 3.867, 5.972], [4.439, 5.454, 1.386], [8.26, 0.428, 1.786], [8.123, 1.991, 7.282], [5.784, 1.881, 4.391], [10.915, 8.746, 6.214], [2.879, 0.385, 1.953], [8.352, 7.697, 10.107], [4.133, 2.911, 2.199], [9.808, 7.191, 7.9], [2.657, 8.73, 9.594], [10.241, 6.993, 1.419], [4.282, 9.822, 0.565], [5.566, 1.566, 7.02], [3.129, 2.428, 11.139], [8.515, 5.073, 11.352], [1.892, 1.09, 8.937], [8.252, 5.403, 3.101], [5.956, 0.432, 0.016], [0.583, 3.687, 3.962], [4.288, 10.939, 9.579], [1.477, 10.761, 10.914], [4.492, 6.96, 10.596], [1.264, 7.332, 7.79], [1.04, 10.115, 8.017], [3.879, 3.068, 5.717], [6.194, 6.728, 5.041], [0.529, 3.166, 9.469], [8.662, 8.055, 5.069]], "Si": [[4.321, 4.449, 2.654], [0.04, 2.957, 2.637], [8.587, 8.089, 8.563], [5.229, 10.514, 10.837], [5.341, 6.011, 0.167], [2.592, 3.289, 6.651], [5.412, 2.601, 5.76], [6.794, 1.468, 8.057]], "Ta": [[9.328, 1.164, 4.414], [11.093, 9.934, 4.772], [8.851, 3.694, 6.938], [7.047, 5.166, 4.602], [9.304, 5.37, 1.531], [2.313, 3.493, 9.809], [2.39, 10.714, 9.284], [1.478, 5.354, 4.445]], "Ti": [[0.284, 1.906, 8.081], [5.883, 0.025, 4.422], [7.386, 3.842, 10.227], [6.981, 8.264, 5.789], [9.86, 6.975, 5.955], [0.038, 8.627, 8.186], [3.091, 6.994, 9.483]]}}, "run_times": ["melt and quench on the learned potential PET-MAD-S 1.6 (with VASP's single points, to correct its pressure), 6 runs (96 to 103 atoms): 7,819 to 9,837 s each on 4 vCPUs (AMD EPYC).", "r²SCAN+rVV10 relaxation in VASP, 6 runs (96 to 103 atoms): 1,436 to 5,153 s each on 16 vCPUs (AMD EPYC, Intel Xeon).", "r²SCAN response to a field in VASP, 4 runs (96 to 99 atoms): 1,287 to 2,978 s each on 16 vCPUs (AMD EPYC, Intel Xeon).", "r²SCAN+rVV10 force constants in VASP, 4 runs (96 to 99 atoms): 926 to 1,595 s each on 16 vCPUs (AMD EPYC).", "r²SCAN+rVV10 elastic constants in VASP, 6 runs (96 to 103 atoms): 1,757 to 2,960 s each on 16 vCPUs (AMD EPYC, Intel Xeon).", "HSE06 levels in VASP, 4 runs (96 to 99 atoms): 237 to 378 s each on 16 vCPUs (AMD EPYC, Intel Xeon).", "r²SCAN optical spectrum in VASP, 4 runs (96 to 99 atoms): 547 to 957 s each on 16 vCPUs (AMD EPYC, Intel Xeon).", "r²SCAN response to a field in VASP (again, by damped steps, as the Born charges had missed their sum rule), 2 runs (96 to 99 atoms): 1,726 to 1,823 s each on 16 vCPUs (Intel Xeon)."]}